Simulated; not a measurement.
{"formula": "Ca2ZrSnO6", "space_group": "R3", "property": "surface energy and band edges", "of": {"face": "(0 0 0 1)", "terminations": ["half a plane of Sn, with 3 O at 1.03 Å beneath it as cut", "half a plane of Sn, with Ca at 0.84 Å beneath it as cut"]}, "method": {"name": "r²SCAN on a slab, with HSE06 for the band edges that are marked so", "program": "dft", "known_error": "We haven't tested such a face's values against measurement."}, "notes": ["The surface stress is rough: in our test on one face of a metal, it went from 0.8 to 1.9 N/m with the mesh and the thickness.", "The cut leaves half of one plane on each side, and a face that ends in a whole plane can have very different values.", "The slab's two sides differ, so its energy and stress are their means, and any pair of numbers is in the order of the terminations.", "The slab is bare and stoichiometric. A learned potential (PET-OMat) chose its cut and starting positions, from which r²SCAN relaxed it, with its middle held. A reconstruction may have been missed.", "The values leave out spin–orbit coupling.", "The remaining notes are on the crystal's structure and ground state.", "The gap in r²SCAN is typically 20 to 30% too narrow, by our tests."], "caution": "Some of these results are doubtful; see the notes after them.", "values": {"mean_surface_energy_J_per_m2": 2.01, "ionisation_energy_eV": null, "electron_affinity_eV": null, "mean_tensile_surface_stress_averaged_over_directions_N_per_m": -0.9, "outer_atoms_move_out_from_slab_middle_A": [{"Sn": -0.73}, {"Sn": -0.05}]}, "structure": {"cell": {"a": 5.631, "c": 14.148}, "sites": [["Ca", "3a", 0, 0, 0], ["Ca", "3a", 0, 0, 0.4991], ["Zr", "3a", 0, 0, 0.2274], ["Sn", "3a", 0, 0, 0.7259], ["O", "9b", 0.0771, 0.344, 0.799], ["O", "9b", 0.0805, 0.732, 0.3002]], "relaxed_in": "r²SCAN", "starting_structure": "a calculated one from the Alexandria database", "slab": {"atoms": 100, "thickness_A": 23.6, "surface_cell": {"a": 5.63, "b": 9.75, "gamma": 90.0}}}, "ground_state": {"method": "r²SCAN", "program": "dft", "energy_above_hull_meV_per_atom": 21, "magnetic_order": "none"}, "notes_on_the_results": {"notes": ["Once relaxed, the slab seems to have an electric field inside, which tilts its levels from one face to the other. So its levels are unreliable, and aren't given as values.", "Relaxing forms new Sn–O bonds of 2.02 Å in place of severed ones.", "It moves O atoms by up to 1.5 Å, so the values are of a face that has rearranged, and may no longer end as it was cut.", "The slab has no gap, because its faces have states of their own or charge passes between them. Moments or a larger reconstruction could open a gap and lower the energy.", "The cut breaks 10.9 Ca–O (2.50 Å) and 10.9 Sn–O (2.04 to 2.10 Å) bonds per nm², for the two new faces together.", "The remaining notes are on the crystal's structure and ground state.", "The crystal lies 21 meV per atom above another structure of this formula, one from our own calculations in space group P2_1/c."]}, "run_times": {"this_property": ["The learned potential PET-OMat, first guess at the structure, which DFT may not use (10 atoms): 7 s on 4 vCPUs (AMD EPYC).", "The learned potential PET-OMat, screening and relaxations of candidate slabs, 5 runs (at most 128 atoms): from 80 s (1 face) to 6.0 min (13 faces) on 16 vCPUs, summing to 13 min.", "r²SCAN single point, 26 runs: from 19 s (40 atoms, 6 k-points, cell with vacuum) to 15 min (100 atoms, 60 k-points, cell with vacuum) on 16 vCPUs, summing to 77 min.", "r²SCAN single point, 6 runs: from 12 s (10 atoms, 96 k-points) to 26 s (20 atoms, 54 k-points) on 4 vCPUs (Intel Xeon), summing to 95 s.", "r²SCAN relaxation in a fixed cell, 5 runs (cell with vacuum): from 32 s (40 atoms, 6 k-points, 7 steps) to 14 min (100 atoms, 28 k-points, 9 steps) on 16 vCPUs, summing to 20 min.", "HSE06 single point with band energies (10 atoms, 50 k-points, bands at 4 k-points): 15 s on 16 vCPUs (AMD EPYC).", "r²SCAN single point with band energies, 2 runs (10 atoms, bands at 1 k-point): 6 s (50 k-points) and 6 s (4×4×4 k-mesh) on 4 vCPUs (Intel Xeon).", "r²SCAN single point with band energies (60 atoms, 12 k-points, bands at 29 k-points, cell with vacuum): 1.9 min on 16 vCPUs (Intel Xeon).", "HSE06 single point, 2 runs (cell with vacuum): 89 s (40 atoms, 6 k-points) and 5.5 min (60 atoms, 12 k-points) on 16 vCPUs (Intel Xeon).", "Together these used 32 vCPU-hours.", "These runs were for 7 cuts of its faces together."]}}